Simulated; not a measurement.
{"formula": "C13H14Cl2N4OZn", "space_group": "P2/c", "property": "spin–orbit splittings at the band edges", "method": {"name": "r²SCAN with spin–orbit coupling", "program": "dft", "known_error": "In our tests on 11 semiconductors with no atom heavier than tellurium, r²SCAN's split-off energies were typically 5% under the measured ones (in Carrier and Wei, arXiv:cond-mat/0403409), while its gaps are usually too narrow, and its spin splittings have had only one test against measurement (Sakano et al., arXiv:1205.3005)."}, "notes": ["The bands, and so the gap, were made self-consistent with spin–orbit coupling, with no atom moved.", "The crystal has an inversion, which with time reversal keeps every level twofold, so no band's spins are split.", "Coordinates of k are in the reciprocal axes of the conventional cell.", "The remaining notes are on the crystal's structure and ground state.", "The gap in r²SCAN+rVV10 is typically 20 to 30% too narrow, by our tests."], "structure": {"cell": {"a": 12.149, "b": 4.562, "c": 15.003, "beta": 122.18}, "sites": [["Zn", "2e", 0, 0.0278, 0.25], ["C", "2f", 0.5, 0.3362, 0.25], ["C", "4g", 0.1724, 0.367, 0.4446], ["C", "4g", 0.242, 0.3596, 0.3283], ["C", "4g", 0.2688, 0.4346, 0.0104], ["C", "4g", 0.2724, 0.3248, 0.1067], ["C", "4g", 0.3402, 0.4423, 0.8889], ["C", "4g", 0.3528, 0.3362, 0.9807], ["O", "2f", 0.5, 0.6099, 0.25], ["N", "4g", 0.1585, 0.2689, 0.3551], ["N", "4g", 0.3916, 0.18, 0.1835], ["H", "4g", 0.1027, 0.2855, 0.4629], ["H", "4g", 0.1923, 0.1703, 0.0823], ["H", "4g", 0.2268, 0.2686, 0.2561], ["H", "4g", 0.2532, 0.4913, 0.6433], ["H", "4g", 0.4039, 0.3702, 0.8631], ["H", "4g", 0.3978, -0.0423, 0.1868], ["H", "4g", 0.4279, 0.1778, 0.0295], ["Cl", "4g", 0.0599, 0.1756, 0.6463]], "relaxed_in": "r²SCAN+rVV10", "starting_structure": "a measured one from the Crystallography Open Database"}, "values": {"r²SCAN_gap_without_the_coupling_eV": 3.66, "r²SCAN_gap_with_the_coupling_eV": 3.66, "valence_top_at": "near k = (0.17, 0.13, −0.33)", "conduction_bottom_at": "Γ", "valence_spin_splitting_meV": 0, "valence_spin_splitting_coefficient_α_eV_Å": 0, "conduction_spin_splitting_meV": 0, "conduction_spin_splitting_coefficient_α_eV_Å": 0}, "ground_state": {"method": "r²SCAN+rVV10", "program": "dft", "energy_above_hull_meV_per_atom": 174, "magnetic_order": "none"}, "notes_on_the_results": {"notes": ["Without the coupling, neither edge is a threefold level that lies clear of the other bands, so no split-off energy is given.", "The remaining notes are on the crystal's structure and ground state.", "Its volume ends 5% smaller than in the measured structure from which it began. The calculation leaves out thermal and zero-point expansion."]}, "run_times": {"this_property": ["r²SCAN single point, 2 runs (70 atoms): 10 s (16 k-points) and 13 s (60 k-points) on 16 vCPUs (AMD EPYC).", "r²SCAN single point with band energies, 2 runs (70 atoms, 16 k-points): 14 s (bands at 20 k-points) and 29 s (bands at 44 k-points) on 16 vCPUs (AMD EPYC).", "r²SCAN+SOC single point with band energies (70 atoms, 16 k-points, with a search for the band edges over many further k-points): 24 s on 16 vCPUs (AMD EPYC).", "Together these used 24 vCPU-minutes."]}}